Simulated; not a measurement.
{"formula": "LaCoZn", "space_group": "C2/m", "property": "magnetic moments under pressure", "method": {"name": "r²SCAN, from cells of slightly less and more volume with the shape and atoms relaxed, at 0 K", "program": "dft", "known_error": "In our tests of r²SCAN on three strongly magnetic metals, the net moment's fall with pressure was within 12% of the measured one in two of them, but three times too small in YFe₂, and in 29 crystals whose d ln m/d ln V was 1 or more, another meta-GGA found no magnetic order in half, and typically differed by a factor of two in the rest."}, "notes": ["The remaining notes are on the crystal's structure and ground state.", "r²SCAN puts the magnetic metals Cr, Fe and Co too low in energy beside many of their compounds, so one that has been made can seem unstable, most of all where that element is among its competing phases.", "r²SCAN can give a metal moments that are too large, or that the real one lacks, and can choose the wrong order."], "structure": {"cell": {"a": 12.067, "b": 4.14, "c": 5.135, "beta": 104.19}, "sites": [["La", "4i", 0.115, 0, 0.314], ["Co", "4i", 0.2154, 0, 0.9116], ["Zn", "4i", 0.4066, 0, 0.2197]], "relaxed_in": "r²SCAN", "starting_structure": "a calculated one from the Open Quantum Materials Database"}, "values": {"log_moment_slope_with_log_volume": 2.11, "hydrostatic_bulk_modulus_GPa": 49.6}, "ground_state": {"method": "r²SCAN", "program": "dft", "energy_above_hull_meV_per_atom": 61, "magnetic_order": "antiferromagnetic"}, "notes_on_the_results": {"notes": ["With 2% less and more volume (steps of 0.02 in ln V), and the shape and atoms relaxed, in the same magnetic order, the pressure changes by +1.04 and −0.94 GPa, which is a bulk modulus of 49.6 GPa. Each 1% of volume changes a by 0.49%, b by −0.17% and c by 0.64%, and the angles too.", "The integral of the spin density's size, which is 0.61 μB per atom, changes by −4.27% when squeezed and by +4.19% when stretched, so d ln m/d ln V is 2.11."]}, "run_times": {"this_property": ["r²SCAN relaxation in a fixed cell, 9 runs (12 atoms, 384 k-points, spin-polarised): from 41 s (3 steps) to 70 s (4 steps) on 16 vCPUs (AMD EPYC), summing to 8.0 min."]}}